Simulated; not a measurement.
{"formula": "Ba2HI2Cl", "space_group": "P-4m2", "property": "orbital make-up of the electronic states", "method": {"name": "r²SCAN+rVV10, with Löwdin's projections of the states", "program": "our DFT code", "known_error": "In our tests on 61 crystals, our DFT code and VASP agreed within 0.05 eV on a centre and 1 point on a share nine times in ten, but another choice of orbitals often changes a share by 10 to 60% of itself, and typically moves a centre by 0.1 eV, or by 0.3 for an early metal's d and 0.7 for a metal's p."}, "notes": ["Our DFT code projects the states on free atoms' orbitals, made orthogonal by Löwdin's method, and our own script averages over energy, so counts and shares are approximate.", "A shell's centre is the mean energy of the middle 80% of its filled states, over all its element's atoms, and its marks are the means around their 10% and 90% points. Its count includes its share of the bonds, so a formally empty shell has one too.", "Energies are from the valence-band top, and states are counted down to −12 eV, or −17 for Ba 5p, I 5p and Cl 3p. A shell may have gaps between its marks, so its centre is a mean and needn't be a level. Weight in a distant band can pull a mark far out, and the centre too.", "The shares of the highest filled and the lowest empty state are means over any states that are degenerate with them. Those within 0.3 eV can differ, since a flatter band nearby can outweigh that state.", "The rest of the states lies in shells that aren't named, such as most elements' outer s, or in no orbital, as between the atoms. Most metals' empty p shells aren't projected on, so their neighbours' counts and shares take in part of that weight.", "The empty d shell of Ba is projected on for the shares, and not for the counts.", "The d shell of Ba is wide enough to take in part of the neighbours' states, so its weight in the filled states can be too high.", "These states are calculated without spin–orbit coupling, which would split Ba 5p and I 5p.", "The remaining notes are on the crystal's structure and ground state.", "The gap of a halide in r²SCAN+rVV10 is typically 25 to 35% too narrow, by our tests."], "values": {"filled_shells": {"Ba 5p": {"electrons_per_atom": 6.0, "centre_eV": -12.16, "lower_mark_eV": -12.6, "upper_mark_eV": -11.5}, "H 1s": {"electrons_per_atom": 1.7, "centre_eV": -0.22, "lower_mark_eV": -1.1, "upper_mark_eV": -0.1}, "I 5p": {"electrons_per_atom": 5.7, "centre_eV": -1.67, "lower_mark_eV": -2.7, "upper_mark_eV": -1.0}, "Cl 3p": {"electrons_per_atom": 5.8, "centre_eV": -3.32, "lower_mark_eV": -3.6, "upper_mark_eV": -2.3}}, "shares_within_0.3_eV_of_the_valence_band_top_percent": {"H 1s": 58, "Ba 5d": 21, "I 5p": 15, "Cl 3p": 2, "the rest": 5}, "shares_within_0.3_eV_of_the_conduction_band_bottom_percent": {"Ba 5d": 76, "I 5p": 2, "H 1s": 2, "Cl 3p": 2, "the rest": 18}, "shares_of_the_highest_filled_state_percent": {"H 1s": 48, "I 5p": 33, "Ba 5d": 14, "the rest": 5}, "shares_of_the_lowest_empty_state_percent": {"Ba 5d": 75, "Cl 3p": 2, "I 5p": 1, "the rest": 21}}, "structure": {"cell": {"a": 4.833, "c": 8.392}, "sites": [["Ba", "2g", 0, 0.5, 0.2082], ["H", "1a", 0, 0, 0], ["I", "2g", 0, 0.5, 0.643], ["Cl", "1b", 0.5, 0.5, 0]], "relaxed_in": "r²SCAN+rVV10", "starting_structure": "a calculated one from the Open Quantum Materials Database"}, "ground_state": {"method": "r²SCAN+rVV10", "program": "our DFT code", "energy_above_hull_meV_per_atom": 59, "magnetic_order": "none"}, "notes_on_the_results": {"notes": ["The highest energy at which Ba 5p holds most of the states is −11.77 eV, with no empty range between that and the next filled states."]}, "run_times": {"this_property": ["Our DFT code, r²SCAN+rVV10 single point with density of states, 2 runs (6 atoms, 75 k-points, 1,008-point k-mesh for the density of states): 11 to 19 s each on 16 vCPUs (Intel Xeon).", "Of these, the runs added for the analysis of the shells (methods run: r²SCAN+rVV10) used 2.9 vCPU-minutes.", "Of these, the runs added for the analysis of the band edges (methods run: r²SCAN+rVV10) used 5.1 vCPU-minutes.", "A calculation may also rest on runs that weren't added for it."]}}